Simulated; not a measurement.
{"formula": "SrYAgSe3", "space_group": "Cmcm", "property": "surface energy and band edges", "of": {"face": "(0 0 1)", "termination": "half a plane of SrAgSe, with Se at 2.07 Å beneath it as cut"}, "method": {"name": "r²SCAN+rVV10 on a slab, with HSE06 for the band edges that are marked so", "program": "dft", "known_error": "In our tests on ten faces, ionisation energies were on average 0.4 eV off in HSE06 and 0.8 in r²SCAN, and up to 1.1 and 1.7 too low (MgO), and seven faces' affinities 0.3 and 0.4 eV off on average, and up to 0.9 and 1.2; the surface energy is untested."}, "notes": ["The band edges are the crystal's own, and leave out the face's states in the gap.", "The cut leaves half of one plane on each side, and a face that ends in a whole plane can have very different values.", "The cut breaks 10.5 Sr–Se (3.26 to 3.59 Å), 3.5 Ag–Se (2.60 Å) and 3.5 Y–Se (2.93 Å) bonds per nm², besides 7.0 Ag–Y (3.40 Å) contacts, for the two new faces together.", "The slab is bare and stoichiometric. A learned potential (PET-OMat) chose its cut and starting positions, from which r²SCAN+rVV10 relaxed it, with its middle held. A reconstruction may have been missed.", "The remaining notes are on the crystal's structure and ground state.", "r²SCAN+rVV10 puts Cu's and Ag's filled d levels too high, so such a compound's gap is typically 0.6 to 1.1 eV too narrow, and can close."], "caution": "The crystal's structure or ground state is in some doubt; see the notes after the results.", "structure": {"cell": {"a": 4.163, "b": 13.716, "c": 10.627}, "sites": [["Ag", "4c", 0, 0.4723, 0.25], ["Sr", "4c", 0, 0.7547, 0.25], ["Y", "4a", 0, 0, 0], ["Se", "4c", 0, 0.0892, 0.25], ["Se", "8f", 0, 0.3584, 0.0548]], "relaxed_in": "r²SCAN+rVV10", "starting_structure": "a calculated one, made by putting other elements into a structure from the Materials Project or the Crystallography Open Database and relaxing it with the learned potential PET-OMat", "slab": {"atoms": 48, "thickness_A": 21.3, "surface_cell": {"a": 4.16, "b": 13.72, "gamma": 90.0}}}, "values": {"surface_energy_J_per_m2": 0.71, "ionisation_energy_eV": 4.96, "electron_affinity_eV": 3.24, "ionisation_energy_hse06_eV": 5.24, "electron_affinity_hse06_eV": 3.05, "gap_at_face_eV": 1.48, "filled_surface_states_above_valence_top_eV": 0.24, "tensile_surface_stress_averaged_over_directions_N_per_m": 0.0, "outer_atoms_move_out_from_slab_middle_A": {"Sr": -0.65, "Se": 0.15, "Ag": -0.12}}, "ground_state": {"method": "r²SCAN+rVV10", "program": "dft", "energy_above_hull_meV_per_atom": 9, "magnetic_order": "none"}, "notes_on_the_results": {"notes": ["The remaining notes are on the crystal's structure and ground state.", "The crystal lies 9 meV per atom above another structure of this formula, one from Alexandria in space group P2_1/m."]}, "run_times": {"this_property": ["The learned potential PET-OMat, first guess at the structure, which DFT may not use (12 atoms): 8 s on 4 vCPUs (AMD EPYC).", "The learned potential PET-OMat, screening and relaxations of candidate slabs, 3 runs (at most 128 atoms): from 28 s (1 face) to 6.3 min (14 faces) on 16 vCPUs, summing to 7.3 min.", "r²SCAN+rVV10 relaxation in a fixed cell, 6 runs (cell with vacuum): from 22 s (24 atoms, 8 k-points, 5 steps) to 63 s (60 atoms, 4 k-points, 6 steps) on 16 vCPUs (AMD EPYC), summing to 3.5 min.", "r²SCAN+rVV10 single point, 4 runs (10 k-points, cell with vacuum): from 19 s (36 atoms) to 48 s (60 atoms) on 16 vCPUs (AMD EPYC), summing to 2.2 min.", "r²SCAN+rVV10 single point, 8 runs: from 15 s (12 atoms, 60 k-points) to 58 s (24 atoms, 10 k-points, cell with vacuum) on 4 vCPUs (AMD EPYC), summing to 4.0 min.", "r²SCAN+rVV10 single point with band energies, 3 runs (10 k-points, bands at 21 k-points, cell with vacuum): from 32 s (36 atoms) to 2.1 min (48 atoms) on 16 vCPUs (AMD EPYC), summing to 4.7 min.", "r²SCAN+rVV10 single point with band energies, 2 runs (12 atoms, bands at 1 k-point): 14 s (24 k-points) and 16 s (48 k-points) on 4 vCPUs (AMD EPYC).", "HSE06 single point (12 atoms, 48 k-points): 29 s on 16 vCPUs (AMD EPYC).", "HSE06 single point, 3 runs (cell with vacuum): from 36 s (24 atoms, 3 k-points) to 69 s (36 atoms, 3 k-points) on 16 vCPUs (AMD EPYC), summing to 2.9 min.", "Together these used 5.9 vCPU-hours.", "These runs were for 3 cuts of its faces together."]}}